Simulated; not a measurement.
{"formula": "RuRh4Al5", "space_group": "P4/mmm", "property": "surface energy and work function", "of": {"face": "(0 0 1)", "termination": "half a plane of Al, with Rh at 1.48 Å, Al at 3.00 Å and Rh at 4.44 Å beneath it as cut"}, "method": {"name": "r²SCAN on a slab", "program": "dft", "known_error": "In our r²SCAN tests, work functions were 0.2 eV too low on average and up to 0.7 (37 faces of 16 crystals), and five elements' mean surface energies within 21% of measurement; compounds' are untested."}, "notes": ["The surface stress is rough: in our test on one face of a metal, it went from 0.8 to 1.9 N/m with the mesh and the thickness.", "The cut leaves half of one plane on each side, and a face that ends in a whole plane can have very different values.", "The slab is bare and stoichiometric. A learned potential (PET-OMat) chose its cut and starting positions, from which r²SCAN relaxed it. A reconstruction may have been missed, and no other thickness was tried."], "structure": {"cell": {"a": 2.981, "c": 14.854}, "sites": [["Ru", "1a", 0, 0, 0], ["Rh", "2g", 0, 0, 0.2012], ["Rh", "2g", 0, 0, 0.4003], ["Al", "1d", 0.5, 0.5, 0.5], ["Al", "2h", 0.5, 0.5, 0.0957], ["Al", "2h", 0.5, 0.5, 0.2981]], "relaxed_in": "r²SCAN", "starting_structure": "a calculated one from the Open Quantum Materials Database", "slab": {"atoms": 20, "thickness_A": 14.9, "surface_cell": {"a": 2.98, "b": 5.96, "gamma": 90.0}}}, "values": {"surface_energy_J_per_m2": 2.65, "work_function_eV": 4.28, "tensile_surface_stress_averaged_over_directions_N_per_m": 2.4, "outer_atoms_move_out_from_slab_middle_A": {"Al": -0.21}}, "ground_state": {"method": "r²SCAN", "program": "dft", "energy_above_hull_meV_per_atom": 16, "magnetic_order": "none"}, "notes_on_the_results": {"notes": ["The cut breaks 45.0 Rh–Al (2.58 Å), 22.5 Al–Al (2.98 to 3.00 Å) and 11.3 Rh–Rh (2.96 Å) bonds per nm², for the two new faces together.", "Another cut of this face gives 2.64 J/m², as the mean of its two sides."]}, "run_times": {"this_property": ["The learned potential PET-OMat, first guess at the structure, which DFT may not use (10 atoms): 9 s on 4 vCPUs (AMD EPYC).", "The learned potential PET-OMat, screening and relaxations of candidate slabs, 3 runs (at most 112 atoms): from 19 s (1 face) to 2.2 min (15 faces) on 16 vCPUs, summing to 3.3 min.", "r²SCAN relaxation in a fixed cell, 5 runs (cell with vacuum): from 8 s (10 atoms, 169 k-points, 4 steps) to 58 s (40 atoms, 39 k-points, 5 steps) on 16 vCPUs (AMD EPYC), summing to 2.7 min.", "r²SCAN single point, 8 runs: from 9 s (10 atoms, 1,805 k-points) to 79 s (40 atoms, 76 k-points, cell with vacuum) on 16 vCPUs, summing to 4.8 min.", "r²SCAN single point (10 atoms, 361 k-points, cell with vacuum): 24 s on 4 vCPUs (AMD EPYC).", "Together these used 2.9 vCPU-hours.", "These runs were for 5 cuts of its faces together."]}}